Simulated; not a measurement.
{"formula": "Pd2As2O7", "space_group": "C2/c", "property": "electric field gradients and quadrupole couplings", "method": {"name": "r²SCAN", "program": "dft", "known_error": "In our tests on 74 crystals, 83 quadrupole couplings of various elements lay typically 10% from the measured ones, and within 25% four times in five, though small ones can be far off."}, "notes": ["The gradients are for atoms at rest. Vzz is the tensor's principal value of largest size. A coupling is the size of eQVzz/h, for the isotope's tabulated quadrupole moment Q (Stone, IAEA, INDC(NDS)-0833, 2021). A site's number counts its element's sites in the structure's order.", "The remaining notes are on the crystal's structure and ground state.", "In our tests on compounds of Rh, Ir, Pd, Pt or Au with oxygen or a halogen, the gap in r²SCAN was typically 30 to 50% narrower than HSE06's, which may itself be too wide."], "caution": "Some of these results are doubtful; see the notes after them.", "values": {"sites": {"Pd1": {"Vzz_1e21_V_per_m2": null}, "Pd2": {"Vzz_1e21_V_per_m2": null}, "As": {"Vzz_1e21_V_per_m2": 10.8, "asymmetry": 0.9, "Vzz_axis": "at 81° to its shortest bond (to O)", "isotope": "75As", "quadrupole_coupling_size_MHz": 81.0, "highest_NQR_line_MHz": 45.7}, "O1": {"Vzz_1e21_V_per_m2": 13.1, "asymmetry": 0.95, "isotope": "17O", "quadrupole_coupling_size_MHz": 8.1, "highest_NQR_line_MHz": 2.16}, "O2": {"Vzz_1e21_V_per_m2": -14.0, "asymmetry": 0.53, "isotope": "17O", "quadrupole_coupling_size_MHz": 8.69, "highest_NQR_line_MHz": 2.48}, "O3": {"Vzz_1e21_V_per_m2": 14.3, "asymmetry": 0.64, "isotope": "17O", "quadrupole_coupling_size_MHz": 8.87, "highest_NQR_line_MHz": 2.49}, "O4": {"Vzz_1e21_V_per_m2": 14.0, "asymmetry": 0.74, "isotope": "17O", "quadrupole_coupling_size_MHz": 8.66, "highest_NQR_line_MHz": 2.39}}}, "structure": {"cell": {"a": 13.492, "b": 5.304, "c": 8.381, "beta": 97.05}, "sites": [["Pd", "4a", 0, 0, 0], ["Pd", "4c", 0.25, 0.25, 0], ["As", "8f", 0.1136, 0.3854, 0.266], ["O", "4e", 0, 0.5507, 0.25], ["O", "8f", 0.1101, 0.2593, 0.0751], ["O", "8f", 0.1147, 0.1767, 0.4152], ["O", "8f", 0.2016, 0.394, 0.7838]], "relaxed_in": "r²SCAN", "starting_structure": "a guess, made by putting other elements into another crystal's structure, and relaxing or resizing it with learned potentials"}, "ground_state": {"method": "r²SCAN", "program": "dft", "energy_above_hull_meV_per_atom": 52, "magnetic_order": "none"}, "notes_on_the_results": {"notes": ["In 10²¹ V/m², Vzz comes out as −28.4 (asymmetry 0.16) at Pd1 and −26.7 (asymmetry 0.05) at Pd2. That isn't given as a value, since it's what is left of large parts that cancel, on which our codes have disagreed.", "By Löwdin's projections, As's p orbital along the axis of Vzz holds 0.66 electrons, and the two across it 0.66 each on average. These counts move charge from anions to cations, so they compare only between sites with like neighbours, and to about 0.03 electron. In our tests an imbalance of under 0.2 electron followed the gradient poorly.", "Where the asymmetry is near 1, Vzz's sign and axis say little."]}, "run_times": {"this_property": ["r²SCAN single point with electric field gradients (22 atoms, 162 k-points): 12 s on 16 vCPUs (AMD EPYC).", "r²SCAN single point (22 atoms, 162 k-points): 15 s on 16 vCPUs (AMD EPYC).", "Together these used 7.2 vCPU-minutes."]}}